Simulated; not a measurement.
{"formula": "Zr2Co3Sn2", "space_group": "R3m", "property": "surface energy and work function", "of": {"face": "(0 0 0 1)", "terminations": ["Sn, with Co at 0.98 Å beneath it as cut", "Zr, with Co at 1.02 Å and Sn at 1.79 Å beneath it as cut"]}, "method": {"name": "r²SCAN on a slab", "program": "dft", "known_error": "In our r²SCAN tests on four faces of Fe and Ni, work functions were 0.25 to 1.0 eV too low, and Fe's mean surface energy matched measurement; other magnets' are untested."}, "notes": ["The slab was started in the crystal's magnetic order, and no other was tried at the face.", "The surface stress is rough: in our test on one face of a metal, it went from 0.8 to 1.9 N/m with the mesh and the thickness.", "The moments are sizes, for each element's outermost atoms, however deep those lie. Each is within a sphere whose radius is about 0.4 of its atom's shortest bond, so a change in that bond at the face changes the value by that alone.", "The cut breaks 18.1 Zr–Sn (3.02 to 3.03 Å), 6.0 Co–Sn (2.68 Å) and 6.0 Zr–Co (2.64 Å) bonds per nm², for the two new faces together.", "The slab's two sides differ, so its energy and stress are their means, and any pair of numbers is in the order of the terminations.", "The slab is bare and stoichiometric. A learned potential (PET-OMat) chose its cut and starting positions, from which r²SCAN relaxed it, with its middle held. A reconstruction may have been missed, and no other thickness was tried.", "The values leave out spin–orbit coupling.", "The remaining notes are on the crystal's structure and ground state.", "r²SCAN puts the magnetic metals Cr, Fe and Co too low in energy beside many of their compounds, so one that has been made can seem unstable, most of all where that element is among its competing phases.", "r²SCAN can give a metal moments that are too large, or that the real one lacks, and can choose the wrong order."], "caution": "The crystal's structure or ground state is in some doubt; see the notes after the results.", "values": {"mean_surface_energy_J_per_m2": 1.6, "work_function_eV": [4.68, 2.87], "mean_tensile_surface_stress_averaged_over_directions_N_per_m": 1.2, "outer_atoms_move_out_from_slab_middle_A": [{"Sn": -0.04}, {"Zr": -0.11}], "moment_within_spheres_of_topmost_atoms_μB": [{"Co": 1.48}, {"Co": 1.06}], "their_moment_within_spheres_in_the_crystal_μB": [{"Co": 0.84}, {"Co": 0.88}]}, "structure": {"cell": {"a": 4.381, "c": 21.365}, "sites": [["Zr", "3a", 0, 0, 0], ["Zr", "3a", 0, 0, 0.4923], ["Co", "3a", 0, 0, 0.1237], ["Co", "3a", 0, 0, 0.619], ["Co", "3a", 0, 0, 0.8722], ["Sn", "3a", 0, 0, 0.2494], ["Sn", "3a", 0, 0, 0.7445]], "relaxed_in": "r²SCAN", "starting_structure": "a calculated one from the Open Quantum Materials Database", "slab": {"atoms": 28, "thickness_A": 14.2, "surface_cell": {"a": 4.4, "b": 7.56, "gamma": 90.0}}}, "ground_state": {"method": "r²SCAN", "program": "dft", "energy_above_hull_meV_per_atom": 16, "magnetic_order": "antiferromagnetic"}, "notes_on_the_results": {"notes": ["The remaining notes are on the crystal's structure and ground state.", "In its magnetic order, a distortion strains the crystal by up to 0.6% and shifts atoms by up to 0.03 Å, which is averaged out in the structure that is given."]}, "run_times": {"this_property": ["The learned potential PET-OMat, first guess at the structure, which DFT may not use (14 atoms): 11 s on 4 vCPUs (AMD EPYC).", "The learned potential PET-OMat, screening and relaxations of candidate slabs, 3 runs (at most 96 atoms): from 63 s (1 face) to 2.6 min (14 faces) on 16 vCPUs (Intel Xeon), summing to 5.0 min.", "r²SCAN relaxation in a fixed cell, 5 runs (spin-polarised, cell with vacuum): from 1.7 min (28 atoms, 45 k-points, 5 steps) to 24 min (56 atoms, 25 k-points, 6 steps) on 16 vCPUs, summing to 44 min.", "r²SCAN single point, 9 runs (spin-polarised): from 1.7 min (14 atoms, 1,040 k-points) to 23 min (56 atoms, 56 k-points, cell with vacuum) on 16 vCPUs, summing to 55 min.", "Together these used 28 vCPU-hours.", "These runs were for 5 cuts of its faces together."]}}